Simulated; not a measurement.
{"formula": "ZnS", "space_group": "P3m1", "property": "dielectric response", "method": {"name": "r²SCAN perturbation theory, at 0 K", "program": "dft", "known_error": "In our tests against measurements, in r²SCAN, electronic permittivities of main-group and closed-shell compounds were typically 4% too high (65 crystals), and static ones under 20 were 4% off (85, mostly measured at room temperature)."}, "notes": ["The indices and the reflectance, at normal incidence, hold well below the gap and above the vibrations, and the polarisability is by Clausius and Mossotti's relation. A single permittivity is a mean over directions, and the single index and the reflectance follow from the mean electronic permittivity. The principal indices are listed lowest first, and the birefringence is their spread.", "Tensors have x along a and y in the plane of a and b, and a Born tensor is that of the atom at its site's listed position, with a row for each direction of the field. An element's sites are numbered in the structure's order.", "The listed frequencies are harmonic, at Γ and transverse, with each degenerate set given once. Stability away from Γ wasn't calculated.", "The static permittivity is for a cell that keeps its shape, so it leaves out any part from a piezoelectric strain.", "The remaining notes are on the crystal's structure and ground state.", "The gap in r²SCAN is typically 20 to 30% too narrow, by our tests."], "caution": "Some of these results are doubtful; see the notes after them.", "values": {"static_permittivity": 8.49, "electronic_permittivity": 5.42, "ionic_permittivity": 3.08, "refractive_index": 2.33, "principal_refractive_indices": [2.326, 2.326, 2.332], "birefringence": 0.006, "reflectance_below_the_gap": 0.159, "electronic_polarisability_Å3_per_formula_unit": 5.57, "static_permittivity_tensor": [[8.45, 0, 0], [0, 8.45, 0], [0, 0, 8.58]], "electronic_permittivity_tensor": [[5.41, 0, 0], [0, 5.41, 0], [0, 0, 5.44]], "born_charges_e": [{"site": "Zn1", "mean": 1.98, "tensor": [[1.95, 0, 0], [0, 1.95, 0], [0, 0, 2.02]]}, {"site": "Zn2", "mean": 1.98, "tensor": [[1.96, 0, 0], [0, 1.96, 0], [0, 0, 2.02]]}, {"site": "Zn3", "mean": 1.99}, {"site": "Zn4", "mean": 1.98, "tensor": [[1.97, 0, 0], [0, 1.97, 0], [0, 0, 1.99]]}, {"site": "Zn5", "mean": 1.99}, {"site": "Zn6", "mean": 1.98, "tensor": [[1.97, 0, 0], [0, 1.97, 0], [0, 0, 1.99]]}, {"site": "Zn7", "mean": 1.98, "tensor": [[1.95, 0, 0], [0, 1.95, 0], [0, 0, 2.02]]}, {"site": "Zn8", "mean": 1.99}, {"site": "Zn9", "mean": 1.98, "tensor": [[1.95, 0, 0], [0, 1.95, 0], [0, 0, 2.02]]}, {"site": "Zn10", "mean": 1.99, "tensor": [[1.99, 0, 0], [0, 1.99, 0], [0, 0, 2.0]]}, {"site": "Zn11", "mean": 1.98, "tensor": [[1.97, 0, 0], [0, 1.97, 0], [0, 0, 1.99]]}, {"site": "Zn12", "mean": 1.99}, {"site": "Zn13", "mean": 1.99}, {"site": "Zn14", "mean": 1.98, "tensor": [[1.97, 0, 0], [0, 1.97, 0], [0, 0, 1.99]]}, {"site": "S1", "mean": -1.98, "tensor": [[-1.96, 0, 0], [0, -1.96, 0], [0, 0, -2.0]]}, {"site": "S2", "mean": -1.98, "tensor": [[-1.97, 0, 0], [0, -1.97, 0], [0, 0, -2.01]]}, {"site": "S3", "mean": -1.98, "tensor": [[-1.97, 0, 0], [0, -1.97, 0], [0, 0, -2.01]]}, {"site": "S4", "mean": -1.99}, {"site": "S5", "mean": -1.98}, {"site": "S6", "mean": -1.98, "tensor": [[-1.97, 0, 0], [0, -1.97, 0], [0, 0, -2.01]]}, {"site": "S7", "mean": -1.98}, {"site": "S8", "mean": -1.98, "tensor": [[-1.97, 0, 0], [0, -1.97, 0], [0, 0, -2.01]]}, {"site": "S9", "mean": -1.98}, {"site": "S10", "mean": -1.98, "tensor": [[-1.97, 0, 0], [0, -1.97, 0], [0, 0, -2.01]]}, {"site": "S11", "mean": -1.98, "tensor": [[-1.97, 0, 0], [0, -1.97, 0], [0, 0, -2.01]]}, {"site": "S12", "mean": -1.99}, {"site": "S13", "mean": -1.99}, {"site": "S14", "mean": -1.98, "tensor": [[-1.97, 0, 0], [0, -1.97, 0], [0, 0, -2.01]]}], "infrared_active_frequencies_cm-1": [20, 20, 38, 38, 45, 52, 52, 62, 62, 68, 68, 71, 71, 72, 88, 88, 125, 126, 156, 157, 179, 179, 192, 192, 196, 273, 274, 274, 274, 275, 276, 278, 279, 281, 282, 284, 284, 286, 287, 288, 338, 338, 338, 338, 338, 339, 339, 340, 340, 341, 341, 342, 342], "permittivity_that_each_adds": [0.0, 0.0, 0.0, 0.0, 0.0, 0.0, 0.0, 0.0, 0.0, 0.0, 0.0, 0.0, 0.0, 0.0, 0.0, 0.0, 0.0, 0.0, 0.0, 0.0, 0.0, 0.0, 0.0, 0.0, 0.0, 1.05, 1.96, 0.02, 0.04, 0.0, 0.0, 0.01, 0.0, 0.0, 0.0, 0.0, 0.0, 0.0, 0.0, 0.0, 0.0, 0.0, 0.0, 0.0, 0.0, 0.0, 0.0, 0.0, 0.0, 0.0, 0.0, 0.0, 0.0], "other_optical_frequencies_cm-1": [45], "highest_polar_longitudinal_frequency_cm-1": 343}, "measured": ["Measured on ZnS (phase not stated): electronic permittivity 5.13 (single crystal, square of refractive index extrapolated to long wavelength, prism refraction).", "Measured on ZnS (sphalerite, F-43m): electronic permittivity 5.2.", "Measured on ZnS (phase not stated): electronic permittivity 5.07 (300 K).", "Measured on ZnS (F-43m): highest zone-centre phonon 276.9 cm⁻¹ (inelastic neutron scattering at room temperature).", "Measured on ZnS (F-43m): highest zone-centre phonon 277 cm⁻¹ (Raman scattering at room temperature).", "Measured on ZnS (F-43m): highest zone-centre phonon 277.5 cm⁻¹ (16 K, Raman scattering).", "Measured on ZnS (phase not stated): refractive index 2.356 (Ag-activated).", "Measured on ZnS (zincblende, F-43m): refractive index 2.25 (at 10600 nm).", "Measured on ZnS (wurtzite, P63mc): size of the birefringence 0.004 (single crystal, at 1400 nm).", "Measured on ZnS (wurtzite, P63mc): size of the birefringence 0.02.", "Measured on ZnS (ZnS type): static permittivity 8.3.", "Measured on ZnS (β, F-43m): static permittivity 8.6 (300 K).", "Measured on ZnS (F-43m): static permittivity 8.9 (300 K, oscillator fit to infrared reflectivity).", "Measured on ZnS (phase not stated): zone-centre LO phonon 357 cm⁻¹ (polar optical phonon).", "Measured on ZnS (phase not stated): zone-centre LO phonon 352 cm⁻¹.", "Measured on ZnS (phase not stated): zone-centre LO phonon 367 cm⁻¹ (infrared reflection band edges)."], "structure": {"cell": {"a": 3.81, "c": 43.599}, "sites": [["Zn", "1a", 0, 0, 0], ["Zn", "1a", 0, 0, 0.1429], ["Zn", "1a", 0, 0, 0.2859], ["Zn", "1a", 0, 0, 0.5001], ["Zn", "1a", 0, 0, 0.7143], ["Zn", "1b", "1/3", "2/3", 0.2144], ["Zn", "1b", "1/3", "2/3", 0.4286], ["Zn", "1b", "1/3", "2/3", 0.5716], ["Zn", "1b", "1/3", "2/3", 0.7857], ["Zn", "1b", "1/3", "2/3", 0.9287], ["Zn", "1c", "2/3", "1/3", 0.0715], ["Zn", "1c", "2/3", "1/3", 0.3573], ["Zn", "1c", "2/3", "1/3", 0.643], ["Zn", "1c", "2/3", "1/3", 0.8572], ["S", "1a", 0, 0, 0.0894], ["S", "1a", 0, 0, 0.2324], ["S", "1a", 0, 0, 0.4465], ["S", "1a", 0, 0, 0.6608], ["S", "1a", 0, 0, 0.9465], ["S", "1b", "1/3", "2/3", 0.1608], ["S", "1b", "1/3", "2/3", 0.3751], ["S", "1b", "1/3", "2/3", 0.5181], ["S", "1b", "1/3", "2/3", 0.7322], ["S", "1b", "1/3", "2/3", 0.8751], ["S", "1c", "2/3", "1/3", 0.0179], ["S", "1c", "2/3", "1/3", 0.3037], ["S", "1c", "2/3", "1/3", 0.5894], ["S", "1c", "2/3", "1/3", 0.8036]], "relaxed_in": "r²SCAN", "starting_structure": "a calculated one from the Materials Project"}, "ground_state": {"method": "r²SCAN", "program": "dft", "energy_above_hull_meV_per_atom": 0, "magnetic_order": "none"}, "notes_on_the_results": {"notes": ["The k-mesh may be coarse for the vibrations. It wasn't refined further, since a small error in their forces would change the static permittivity by under 4%.", "Of the 3.08 that the ions add to the mean permittivity, 1.96 comes from the vibration at 274 cm⁻¹ (kinetic energy 67% S and 33% Zn) and 1.05 from that at 273 cm⁻¹ (67% S and 33% Zn). The polar vibrations' mean frequency, weighted by what each adds and taken over inverse squares, is 273 cm⁻¹.", "The lowest optical vibration's kinetic energy is 68% Zn and 32% S, and the highest one's 69% S and 31% Zn."]}, "run_times": {"this_property": ["r²SCAN DFPT Γ-point phonons, permittivity and Born charges with their ground state (28 atoms, 49 k-points, further k-points of its own for the field's response): 4.5 min on 16 vCPUs (Intel Xeon)."]}}